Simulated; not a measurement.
{"formula": "Ti2NbC", "space_group": "C2/m", "property": "phonon-limited electrical resistivity", "method": {"name": "Harmonic phonons and their coupling to the electrons by linear response in r²SCAN, without spin–orbit coupling, and then the Boltzmann equation, whose result our own script scales to the converged plasma energy", "program": "dft", "known_error": "In our tests it gave 0.35 to 1.6 times the measured resistivities of 37 compounds, and typically 0.85 times."}, "notes": ["The mesh of phonons stands for a supercell 12 Å wide. The electrons' smearing of 0.4 eV, with which the phonons were calculated, can hide a weak charge-density wave. For the sums over the Fermi surface, the phonons and their coupling were interpolated onto a much denser mesh.", "The resistivity that is given without an axis is the inverse of the conductivity's mean over directions, the mean free path is a mean too, and the plasma energy a root mean square.", "The mean free path isn't scaled to the converged plasma energy, and its convergence with the mesh for the Fermi surface wasn't checked. With an eighth of the points on the mesh for the Fermi surface, the resistivity comes out within 1%, and the wire's differs by under 1%. The full mesh's density of states is within 3% of the converged one. The phonons' own mesh wasn't refined. At q = (0, 0, 0.5), q = (0.5, 0.5, 0), q = (0.5, 0.5, −0.5) and q = (1, 0, −1) in the reciprocal axes of the cell that is given, where a distortion would double the primitive cell, the phonons are merely interpolated, so an instability there could be missed.", "Spin fluctuations are left out, and if they are strong here they would add to the resistivity.", "In our tests on 20 superconductors, λ in r²SCAN was typically 1.5 times the value inferred from experiment."], "caution": "Some of these results are doubtful; see the notes after them.", "structure": {"cell": {"a": 5.129, "b": 3.058, "c": 7.514, "beta": 104.07}, "sites": [["Ti", "4i", 0.3917, 0, 0.663], ["Nb", "2a", 0, 0, 0], ["C", "2c", 0, 0, 0.5]], "relaxed_in": "r²SCAN", "starting_structure": "a calculated one from the Alexandria database"}, "values": {"resistivity_300K_microohm_cm": 43, "principal_resistivity_300K_microohm_cm": [26, 54, 81], "directions_of_principal_resistivity": ["along b", "at 5° to a", "at 9° to c"], "resistivity_rise_300K_percent_per_K": 0.37, "resistivity_77K_microohm_cm": 6.8, "resistivity_of_8nm_wire_along_best_of_three_axes_300K_microohm_cm": 31, "current_weighted_mean_free_path_300K_nm": 2.8, "drude_lifetime_300K_fs": 6.3, "electronic_thermal_conductivity_by_wiedemann_franz_300K_W_per_m_K": 17, "plasma_energy_eV": 4.2, "principal_plasma_energy_eV": [2.9, 3.7, 5.7], "directions_of_principal_plasma_energy": ["at 8° to c", "at 6° to a", "along b"], "root_mean_square_fermi_speed_1e6_m_per_s": 0.35, "states_of_both_spins_at_fermi_level_per_eV_per_atom": 0.79, "electron_phonon_coupling_lambda": 0.66, "transport_electron_phonon_coupling": 0.76, "phonon_energy_below_which_half_of_the_transport_coupling_lies_meV": 15, "phonon_energy_below_which_half_of_the_resistivity_at_77K_lies_meV": 12}, "ground_state": {"method": "r²SCAN", "program": "dft", "energy_above_hull_meV_per_atom": 80, "magnetic_order": "none"}, "notes_on_the_results": {"notes": ["In μΩ cm, the resistivity is 1207 times the transport coupling, λ_tr, over the square of the plasma energy in eV, times 0.93 for how fully 300 K excites the phonons, and times 0.91 for the rest: the current favours the states that scatter least, and the bands change within kT of the Fermi level. The rise with temperature and the value at 77 K are by Ziman's formula, which at 77 K lay 10 to 80% above the full Boltzmann equation in our tests.", "The mean free path is so short that a real crystal's resistivity would begin to saturate, below the value given. The wire is a square one along b, the best of three directions at right angles, whose walls scatter every electron diffusely. Wires in other directions may differ: in our two tests on cubic metals, they gave up to 7% more in NiAl, and about twice as much in ReO₃."]}, "run_times": {"this_property": ["r²SCAN single point (4 atoms, 160 k-points): 3 s on 4 vCPUs (Intel Xeon 6975P-C).", "r²SCAN relaxation (4 atoms, 672 k-points, 4 steps): 3 s on one H100 GPU.", "r²SCAN relaxation (4 atoms, 3,872 k-points, 5 steps): 12 s on 16 vCPUs (AMD EPYC).", "r²SCAN DFPT electron–phonon coupling with its ground state, Boltzmann resistivity and Eliashberg equations (4 atoms, 810 k-points, 30-point q-mesh, 15,360-point fine k- and q-mesh): 32 min on 60 vCPUs (AMD EPYC).", "Together these used 32 vCPU-hours and 3 s of an H100."]}}